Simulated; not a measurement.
{"title": "Selective deposition: a molecule's loss from a full layer of BuSH [butanethiol] on bare CoSi₂(111), ending in a Si–Co–Si trilayer, by heat", "notation": "A star marks what is bound to the surface. Where an atom or a bond is called the face's, it may be the layer's.", "scope": "Only a few sorts of loss were searched, and “the by-product” is whatever leaves the layer. The molecule's going back as it came isn't among them. What a scission leaves on the metal wasn't followed further. No other isomer of what leaves was searched.", "series": [{"series": "Selective deposition: a molecule's loss from a layer of BuSH [butanethiol] on each surface, by heat", "what_changes": "the surface"}, {"series": "Selective deposition: a molecule's loss from a layer of each inhibitor on bare CoSi₂(111), ending in a Si–Co–Si trilayer, by heat", "what_changes": "the inhibitor"}], "method": {"slab": "The slab was cut from the bulk crystal, with 3 Si–Co–Si trilayers. The lowest is held at the bulk's places. It carries a layer of C₄H₉S and H from BuSH, held by S–Si bonds (BuSH → C₄H₉S* + H*), with 4 in the cell, or 3.6 per nm². Learned potentials proposed that packing, and it's full by our own criterion. For each sort of loss up to three molecules were tried, from the half that the potential finds better held (or the nearest pairs, for a disulfide), and the easiest is given. A weaker one may go sooner, and the last ones later. For this record DFT relaxed all but the 27 held atoms of the slab's 141 (Co₂₇Si₅₄C₁₆H₄₀S₄), in a periodic cell of 11.26 by 11.26 Å at 120° (1.10 nm²) that is 30 Å high.", "dft": "Plane-wave PAW DFT in our DFT code, with a cutoff of 510 eV (around which the plane waves fade out), a 3×3 mesh of k-points shifted from Γ by 0.5 and 0.5 of a step, Gaussian smearing of 0.2 eV and a dipole correction. Each gas is one molecule in a box, at the same cutoff. Structures were converged on r²SCAN+rVV10's own forces, to 0.03 eV/Å unless a doubt says otherwise, by our optimiser, in which a learned potential only chooses the next point. Each energy is then a single point with a search for lower electronic states, magnetic ones included. The values in optB88-vdW, rev-vdW-DF2 and RPBE are such single points on r²SCAN+rVV10's structures, and not those methods' own minima or saddles. RPBE has no dispersion term, so can put a state that dispersion binds, as it does a large adsorbed molecule, far too high.", "search_for_reactions": "The sorts of reaction were chosen by rule, from the molecule's groups and the face's sites. Each was searched with the potential PET-MAD (PET-MAD-S 1.6, learned from r²SCAN without spin), with D3(BJ) added, from many conformers at a few sites of each kind, by climbing from half-made bonds and by driving them. DFT followed the likeliest paths of the likeliest sorts, going by their tops and by how firmly their products are held. A product is its own path's, and a lower one may lie at another site. A saddle has a negative curvature in DFT, and was followed down on both sides. No barrier was searched for between the layer and a path's own start. A lower path, or another reaction altogether, may exist.", "warnings": "The optimiser's points go through the program's interface for dynamics, which can warn of a trajectory's energy whenever the search jumps to an unrelated structure. A real change of electronic state at a given structure shows against its single point, and is then listed as a doubt.", "states": "All of these are r²SCAN+rVV10's, unless a key names another method. An atom's number is its place in the cell, and a bonded neighbour is any atom within about 1.3 times the sum of the covalent radii, which at a saddle can be a mere contact. Energies count from the surface before the step, with any arriving gas far away. An imaginary wavenumber is from DFT's curvature along a direction that the optimiser's model gave, so its size is a lower limit. Atoms' moments are Hirshfeld's. The dipole is the whole cell's, and is positive where its positive end is on top. Lists of vibrations hold the other atoms still, and so can give a smaller imaginary one. Positions are those of the molecule and the atoms that hold it, with the vacuum along +z."}, "known_errors": ["This method's transition states missed our check against measurements: r²SCAN+rVV10 put 18 of 19, mostly of small molecules on silicon and metals, lower against the gas than experiments do, and was off by 0.38 eV on average (76% of their mean size, or 3.7 decades in a rate at 250 °C), and rev-vdW-DF2 by 0.30 eV (59%). A second check judged r²SCAN+rVV10's mean errors by pass marks that we fixed beforehand. Its measurements are mostly of small molecules, and its desorptions mostly of weakly bound ones, near 200 K. The 55 free-energy barriers to desorption from metals were 22% off, mostly too high, which passes, but is no better than guessing one value for all (rev-vdW-DF2 was 30% off, mostly too low, and misses). Without Au and Ag r²SCAN+rVV10's error is 32%, which would miss. The 31 on bare oxides and graphite were 18% off, which passes (rev-vdW-DF2 was 29% off, and misses). The 20 prefactors of desorption were 1.5 decades off, mostly too high, which only just passes, but is no better than guessing one value for all. The 16 free-energy barriers to a first reaction on metals were 26% off, mostly too low, which misses (rev-vdW-DF2 was 26% off, mostly too low, and misses). The 14 free-energy barriers to a layer's decomposition on metals were 51% off, mostly too high, which misses, and is no better than guessing one value for all (rev-vdW-DF2 was 50% off, and misses). The worst was four times too high, in a perfect layer that left its fragments no free site, and 3 more layers gave no value. The 10 chances that a precursor reacts at a collision were 4.2 decades off, too high in 8, which misses, and is no better than guessing one value for all (rev-vdW-DF2 was 4.0 decades off, too high in 8, and misses). About half of those references are our estimates from the dose that saturates a face, whereas the calculation is for its best site. The 12 chances that H₂ or CH₄ reacts at a collision with a metal were 1.6 decades off, too high in 12, which passes (rev-vdW-DF2 was 1.0 decades off, too high in 10, and passes). The 43 full layers' densities were 27% off, which misses. On metals the outcome was right for 42 of 43 molecules that react on heating, and 18 of 27 that leave whole, which misses. Another 5 of its slowest cases hadn't ended. No rate was checked for a precursor of Mo, Ru or Hf, on a native oxide, or for any precursor on a layer.", "Four cases with cobalt's spin, three of them on its oxide, were repeated in VASP as r²SCAN+rVV10 single points. Of their 14 energies, 12 agree within 0.03 eV (by 1% of their mean size, on average). The other two are 0.4 and 1.1 eV higher in VASP (32% and 24%), which kept another spin in the first, and probably another electronic state in the second. Two repeats on the metal didn't finish.", "Outside the rates, energies are electronic ones, extrapolated to no smearing, with no zero-point, thermal or entropy terms and no spin–orbit coupling. They hold for this slab and coverage, and the slab's size wasn't varied for this case.", "The layer is one small, perfect patch, and its neighbours' rearranging adds noise to every energy. A molecule beside a gap, a step or an earlier loss may go much sooner. One that has made further bonds to the face or to its neighbours, which this layer leaves out, may go much later.", "These are calculated steps on ideal slabs, and no forecast of whether or where a film grows, even where the methods agree. A rule that we built on such steps called 22 of 50 published cases of selective deposition rightly (44%), where always saying “no selectivity” gets 25."], "doubts": ["Some of these results are doubtful; see the notes after them."], "reactions": [{"sort": "S–C scission", "equation": "C₄H₉S* → C₄H₉* + S*", "reacting_bonds": {"where_the_path's_search_began": "with the C brought to a Co atom bonded to seven Si, for the first molecule that was tried", "bonds_to_break": ["S86–C85"], "pairs_that_the_search_drew_together": ["C85–Co64"]}, "outcome": "One saddle was found on the path.", "values": [{"quantity": "energy of the highest saddle, from the surface before it", "eV": {"r²SCAN+rVV10": 1.59, "optB88-vdW": 1.34, "rev-vdW-DF2": 1.39, "RPBE": 1.36}, "agreement": "The slab's 3 methods with dispersion agree on the sign, and span 0.25 eV, or 16% of r²SCAN+rVV10's value. RPBE, without dispersion, has the same sign as r²SCAN+rVV10."}, {"quantity": "reaction energy with all the products on the surface, from the surface before it", "eV": {"r²SCAN+rVV10": -0.69, "optB88-vdW": -0.81, "rev-vdW-DF2": -0.73, "RPBE": -0.74}, "agreement": "The slab's 3 methods with dispersion agree on the sign, and span 0.12 eV, or 17% of r²SCAN+rVV10's value. RPBE, without dispersion, has the same sign as r²SCAN+rVV10."}], "states": [{"state": "the path's start", "is": "a minimum", "energy_eV": 0.0, "lengths_Å": {"S86–C85": 1.83, "C85–Co64": 4.24}}, {"state": "the saddle", "is": "a saddle", "energy_eV": 1.59, "lengths_Å": {"S86–C85": 2.55, "C85–Co64": 3.6}, "imaginary_wavenumber_per_cm": 398, "bonded_neighbours_Å": {"Co64": "Si73 2.18, Si81 2.22, Si75 2.23, Si48 2.28, Si55 2.31, Si63 2.31, Si61 2.31", "C85": "H95 1.08, H94 1.08, C84 1.49", "S86": "Si76 2.15, Co67 2.24"}, "bader_charges_e": {"Co64": -1.14, "C85": -0.12, "S86": -0.87}, "moments_muB": {"cell": -0.14, "Co64": -0.02, "C85": -0.14, "S86": -0.03}, "work_function_eV": 3.33, "dipole_e_Å": 1.18}, {"state": "the path's end", "is": "a minimum", "energy_eV": -0.69, "lengths_Å": {"S86–C85": 3.24, "C85–Co64": 3.29}, "bonded_neighbours_Å": {"Co64": "Si73 2.20, Si81 2.23, Si48 2.23, Si61 2.27, Si55 2.29, Si63 2.29, Si75 2.33", "C85": "H95 1.10, H94 1.10, C84 1.53, Si75 1.91", "S86": "Si76 2.25, Si78 2.33, Co67 2.33"}, "bader_charges_e": {"Co64": -1.15, "C85": -0.67, "S86": -1.09}, "work_function_eV": 3.57, "dipole_e_Å": 1.02, "other_bonds_since_the_reactants": "Si75–C85 and Si78–S86 formed"}], "vibrations_at_its_top": {"method": "r²SCAN+rVV10, harmonic, with imaginary wavenumbers written as negative", "moving_atoms": "CH2SSi", "zero_point_energy_less_the_reactants_eV": -0.08, "wavenumbers_per_cm": [3202, 3116, 1468, 1005, 941, 752, 624, 380, 352, 344, 332, 237, 197, 156, -360]}, "positions_Å": {"the saddle": "Si48 0.01 6.51 10.55; Si55 1.92 7.60 12.10; Si61 -1.92 7.60 12.16; Si63 0.05 4.34 12.05; Co64 0.01 6.51 12.83; Co67 3.75 6.43 12.97; Si73 0.02 8.62 13.40; Si75 1.83 5.44 13.56; Si76 3.77 8.63 13.58; Si81 -1.79 5.40 13.49; C84 1.78 5.20 16.93; C85 1.42 6.42 16.15; S86 3.64 7.12 15.10; H94 1.67 7.36 16.63; H95 0.45 6.44 15.69", "the path's end": "Si48 0.01 6.51 10.42; Si55 1.90 7.60 12.12; Si61 -1.96 7.64 12.16; Si63 0.06 4.32 12.07; Co64 -0.05 6.53 12.66; Co67 3.66 6.44 12.85; Si73 0.03 8.61 13.39; Si75 1.76 5.40 13.59; Si76 3.85 8.54 13.61; Si78 5.54 5.56 13.61; Si81 -1.81 5.40 13.41; C84 2.18 4.65 16.41; C85 1.35 5.52 15.46; S86 4.27 6.88 15.06; H94 1.46 6.58 15.72; H95 0.28 5.30 15.55"}}, {"sort": "loss of an alkene", "equation": "C₄H₉S* → C₄H₈ + SH*", "reacting_bonds": {"where_the_path's_search_began": "with a hydrogen going to an S atom bonded to one C, one Co and one Si, for the first molecule that was tried", "bonds_to_form": ["H92–S86"], "bonds_to_break": ["S86–C85", "C84–H92"]}, "outcome": "Two saddles were found on the path.", "doubts": ["Some of these results are doubtful; see the notes after them."], "values": [{"quantity": "energy of the highest saddle, from the surface before it", "eV": {"r²SCAN+rVV10": 1.59, "optB88-vdW": 1.35, "rev-vdW-DF2": 1.39, "RPBE": 1.39}, "agreement": "The slab's 3 methods with dispersion agree on the sign, and span 0.24 eV, or 15% of r²SCAN+rVV10's value. RPBE, without dispersion, has the same sign as r²SCAN+rVV10."}, {"quantity": "reaction energy with all the products on the surface, from the surface before it", "eV": {"r²SCAN+rVV10": 0.28, "optB88-vdW": 0.36, "rev-vdW-DF2": 0.35, "RPBE": 0.93}, "agreement": "The slab's 3 methods with dispersion agree on the sign, and span 0.08 eV, or 29% of r²SCAN+rVV10's value. RPBE, without dispersion, has the same sign as r²SCAN+rVV10."}, {"quantity": "reaction energy with the by-product in the gas, from the surface before it", "eV": {"r²SCAN+rVV10": 1.4, "optB88-vdW": 1.44, "rev-vdW-DF2": 1.32, "RPBE": 0.26}, "agreement": "The slab's 3 methods with dispersion agree on the sign, and span 0.12 eV, or 9% of r²SCAN+rVV10's value. RPBE, without dispersion, has the same sign as r²SCAN+rVV10."}, {"quantity": "desorption energy of the by-product, which includes the surface's relaxation afterwards, with no barrier searched for", "eV": {"r²SCAN+rVV10": 1.12, "optB88-vdW": 1.08, "rev-vdW-DF2": 0.97, "RPBE": -0.67}, "agreement": "The slab's 3 methods with dispersion agree on the sign, and span 0.15 eV, or 13% of r²SCAN+rVV10's value. RPBE, without dispersion, has the opposite sign to r²SCAN+rVV10."}], "notes": ["Where two minima follow each other on the path, the saddle between them wasn't located. They can differ in conformation or in bonding."], "states": [{"state": "saddle 1", "is": "a saddle", "energy_eV": 1.59, "lengths_Å": {"H92–S86": 2.69, "S86–C85": 2.5, "C84–H92": 1.1}, "angles_deg": {"C85–S86–H92": 49, "C84–H92–S86": 100}, "imaginary_wavenumber_per_cm": 420, "bonded_neighbours_Å": {"C84": "H93 1.09, H92 1.10, C85 1.50, C83 1.53", "C85": "H95 1.08, H94 1.08, C84 1.50", "S86": "Si76 2.16, Co67 2.25", "H92": "C84 1.10"}, "bader_charges_e": {"C84": 0.06, "C85": -0.11, "S86": -0.88, "H92": 0.0}, "moments_muB": {"cell": -0.29, "C84": -0.02, "C85": -0.25, "S86": -0.05, "H92": -0.01}, "work_function_eV": 3.35, "dipole_e_Å": 1.17}, {"state": "the path's end", "is": "a minimum", "energy_eV": 0.28, "lengths_Å": {"H92–S86": 1.34, "S86–C85": 3.66, "C84–H92": 2.48}, "bonded_neighbours_Å": {"C84": "H93 1.10, C83 1.55, C85 1.56, Si75 1.96", "C85": "H95 1.10, H94 1.10, C84 1.56, Si73 1.95", "S86": "H92 1.34, Si76 2.19, Co67 2.35", "H92": "S86 1.34"}, "bader_charges_e": {"C84": -0.6, "C85": -0.65, "S86": -0.59, "H92": 0.01}, "work_function_eV": 3.31, "dipole_e_Å": 1.18, "other_bonds_since_the_reactants": "Si73–C85 and Si75–C84 formed"}, {"state": "the surface after the step", "is": "a minimum", "lengths_Å": {"H92–S86": 1.36}, "bonded_neighbours_Å": {"S86": "H92 1.36, Si76 2.21, Co67 2.31", "H92": "S86 1.36"}, "bader_charges_e": {"S86": -0.58, "H92": 0.01}, "work_function_eV": 3.37, "dipole_e_Å": 1.16}], "notes_on_the_results": {"doubts": ["Intermediate 2 lies 0.51 eV above intermediate 1. No path up to it was converged, so a higher saddle may lie there.", "The single point of saddle 1 has a force of 0.23 eV/Å, where the run that made its structure had 0.02. That run had no spin, and the single point has moments."]}}], "rates": {"about": "Rates are by transition-state theory, from each named method's energies on r²SCAN+rVV10's structures, with a value for each temperature. The spread is the range of the methods' logarithms. rev-vdW-DF2 and optB88-vdW are close kin, so their agreement shows little. Gases are ideal, with their translation, rigid rotation, symmetry number and spin. Calculated vibrations are r²SCAN+rVV10's harmonic ones, of the whole molecule and of the surface's light atoms that it engages. A small imaginary one counts as real, and any under 50 cm⁻¹ is raised to that. Estimated vibrations come from a rule of ours, which turns a gas's rigid motions into soft vibrations and is fitted to calculated ones, so their prefactors are only typical ones. On 919 calculated states, most of them outside that fit, it misses the free energy's thermal part by 12% on average (about 13-fold in a rate at 280 °C), and by far more with bulky ligands, so it's shifted to match a like calculated state where there is one. Every site is taken to cover 0.2 nm², to match the calculated one, to ignore its neighbours and to trap each molecule that strikes it while it's empty. Desorption follows from that by detailed balance. “At once” marks a constant over kT/h, about 10¹³ s⁻¹, where this theory fails and no spread is given. A reaction's rate is how fast an unreacted site is converted for good, if that were its only reaction. A product can fall back until its by-product leaves, or until a further step uses it up, which is assumed to take a second. Only the time that a site spends unreacted is counted, so a rate can exceed that step's. A layer's group that leaves as a molecule counts as lost only once it's in the gas. Tunnelling, other conformers and a weakly bound molecule's free gliding are left out, so the spread isn't the whole error. These are single steps on an ideal face, and not rates of growth.", "celsius": [150, 250, 350, 450], "reactions": [{"equation": "C₄H₉S* → C₄H₉* + S*", "vibrations": "calculated and estimated", "over_its_transition_state": {"log10_prefactor_per_second_at_250_C": 13.6, "arrhenius_activation_energy_eV_at_250_C": {"r²SCAN+rVV10": 1.56, "rev-vdW-DF2": 1.36, "optB88-vdW": 1.31}, "log10_rate_constant_per_second": {"r²SCAN+rVV10": [-5.0, -1.4, 1.0, 2.7], "rev-vdW-DF2": [-2.6, 0.5, 2.6, 4.1], "optB88-vdW": [-2.0, 1.0, 3.0, 4.5], "spread": [3.0, 2.4, 2.0, 1.8]}}, "log10_reverse_rate_constant_per_second": {"r²SCAN+rVV10": [-14.3, -9.0, -5.4, -2.7], "rev-vdW-DF2": [-12.3, -7.4, -4.0, -1.6], "optB88-vdW": [-12.7, -7.7, -4.3, -1.8], "spread": [2.0, 1.6, 1.4, 1.1]}, "log10_rate_per_site_per_second_if_it_were_the_only_reaction": {"r²SCAN+rVV10": [-5.0, -1.4, 1.0, 2.7], "rev-vdW-DF2": [-2.6, 0.5, 2.6, 4.1], "optB88-vdW": [-2.0, 1.0, 3.0, 4.5], "spread": [3.0, 2.4, 2.0, 1.8]}}, {"equation": "C₄H₉S* → C₄H₈ + SH*", "vibrations": "calculated", "over_its_transition_state": {"log10_prefactor_per_second_at_250_C": 13.6, "log10_rate_constant_per_second": {"r²SCAN+rVV10": [-4.9, -1.4, 1.0, 2.8], "rev-vdW-DF2": [-2.6, 0.5, 2.6, 4.1], "optB88-vdW": [-2.1, 0.9, 3.0, 4.4], "spread": [2.8, 2.3, 2.0, 1.6]}}, "log10_rate_per_site_per_second_if_it_were_the_only_reaction": {"r²SCAN+rVV10": [-5.3, -1.6, 0.9, 2.6], "rev-vdW-DF2": [-5.1, -1.4, 1.0, 2.7], "optB88-vdW": [-7.0, -2.8, -0.1, 1.8], "spread": [1.9, 1.4, 1.1, 0.9]}}]}, "notes_on_the_results": {"doubts": ["The layer is crowded, in that its weakest molecule gains 0.6 eV less than a lone one in r²SCAN+rVV10. Any one molecule's loss can relieve that, so a fast loss may only thin the layer.", "In C₄H₉S* → C₄H₉* + S* nothing was followed to the gas. Its products lie where the path ended, which may be far above their lowest places. So the molecule may decompose nearly as fast as it crosses that top."]}, "run_times": ["r²SCAN+rVV10 relaxation in our DFT code, with the learned potential PET-MAD choosing the steps, 4 runs (129 to 141 atoms): 154 to 486 s each on 16 vCPUs (AMD EPYC, Intel Xeon).", "r²SCAN+rVV10 single point in our DFT code, with a search for lower electronic states, 13 runs (129 to 141 atoms): 417 to 2,260 s each on 16 vCPUs (AMD EPYC, Intel Xeon).", "search for the step's paths with the learned potential PET-MAD and D3(BJ), 2 runs (141 atoms): 3,782 to 7,427 s each on 32 vCPUs (AMD EPYC, Intel Xeon).", "r²SCAN+rVV10 search for saddles and their ends in our DFT code, with the learned potential PET-MAD choosing the steps, 2 runs (141 atoms): 3,770 to 8,542 s each on 16 vCPUs (AMD EPYC, Intel Xeon).", "rev-vdW-DF2 single point in our DFT code, with a search for lower electronic states (141 atoms): 222 s on 16 vCPUs (AMD EPYC).", "optB88-vdW single point in our DFT code, with a search for lower electronic states (141 atoms): 320 s on 16 vCPUs (AMD EPYC).", "RPBE single point in our DFT code, with a search for lower electronic states (141 atoms): 1,142 s on 16 vCPUs (Intel Xeon).", "rev-vdW-DF2 single points on 2 structures in our DFT code, with a search for lower electronic states (141 atoms): 450 s on 32 vCPUs (Intel Xeon).", "optB88-vdW single points on 2 structures in our DFT code, with a search for lower electronic states (141 atoms): 915 s on 32 vCPUs (Intel Xeon).", "RPBE single points on 2 structures in our DFT code, with a search for lower electronic states (141 atoms): 326 s on 32 vCPUs (AMD EPYC).", "r²SCAN+rVV10 relaxation of a molecule in our DFT code, with the learned potential PET-MAD choosing the steps (12 atoms): 17 s on 8 vCPUs (AMD EPYC).", "r²SCAN+rVV10 single point of a molecule in our DFT code, with a search for lower electronic states (12 atoms): 42 s on 8 vCPUs (AMD EPYC).", "rev-vdW-DF2 single point of a molecule in our DFT code, with a search for lower electronic states (12 atoms): 52 s on 8 vCPUs (Intel Xeon).", "optB88-vdW single point of a molecule in our DFT code, with a search for lower electronic states (12 atoms): 53 s on 8 vCPUs (Intel Xeon).", "RPBE single point of a molecule in our DFT code, with a search for lower electronic states (12 atoms): 30 s on 8 vCPUs (Intel Xeon).", "rev-vdW-DF2 single points on 5 structures in our DFT code, with a search for lower electronic states (141 atoms): 1,501 s on 32 vCPUs (Intel Xeon).", "optB88-vdW single points on 5 structures in our DFT code, with a search for lower electronic states (141 atoms): 1,751 s on 32 vCPUs (Intel Xeon).", "RPBE single points on 5 structures in our DFT code, with a search for lower electronic states (141 atoms): 1,067 s on 32 vCPUs (AMD EPYC).", "r²SCAN+rVV10 force constants by finite differences in our DFT code, 10 runs (129 to 141 atoms): 732 to 9,800 s each on 16 vCPUs (AMD EPYC, Intel Xeon).", "r²SCAN+rVV10 force constants by finite differences in our DFT code (12 atoms): 294 s on 8 vCPUs (AMD EPYC)."]}